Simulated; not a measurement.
{"formula": "Cs3KTe4", "space_group": "Immm", "property": "refractive index and optical absorption", "method": {"name": "r²SCAN+rVV10 by independent particles, moved to HSE06's gap, without excitons, local fields, phonons or spin–orbit coupling", "program": "dft", "known_error": "In our tests on 54 crystals with direct gaps over 1.2 eV, it missed the refractive index measured below the gap by 3% on average, while Abbe numbers were about a quarter too high, and absorption near the edge was often only half the measured."}, "notes": ["Local fields, which are strong in a molecule or a molecular ion, would lower the index most along its bonds, and can halve the birefringence. If p, d or f levels of Te form a band edge, spin–orbit coupling mixes them, which can brighten a weak or forbidden transition, though not one that parity forbids, and can shrink the spread between polarisations.", "The onsets share the error of HSE06's gap. In our tests on 150 semiconductors to which it gave 1 to 4 eV, HSE06 missed the measured gap by 0.3 eV on average, and was up to about 1 eV too narrow in ionic ones.", "Coordinates of k are in the reciprocal axes of the conventional cell.", "The remaining notes are on the crystal's structure and ground state.", "Without spin–orbit coupling, a narrow gap in r²SCAN+rVV10 of a compound of Sb, Te, Hg or Tl can be too wide as well as too narrow."], "caution": "Some of these results are doubtful; see the notes after them.", "values": {"refractive_index_at_long_wavelengths": 2.01, "electronic_permittivity": 4.06, "refractive_index_at_589_nm": 2.14, "refractive_index_at_589_nm_by_polarisation": {"along a": 1.91, "along b": 2.5, "along c": 1.95}, "birefringence_at_long_wavelengths": 0.406, "birefringence_at_589_nm": 0.591, "abbe_number": null, "onset_of_direct_absorption_at_1_per_μm_eV": 2.42, "onset_above_band_gap_eV": 1.25, "onset_of_direct_absorption_at_10_per_μm_eV": 3.71, "direct_absorption_at_589_nm_per_μm": 0.69, "efficiency_of_an_ideal_solar_cell_0.5_μm_thick_by_direct_absorption_percent": 11.1}, "structure": {"cell": {"a": 5.527, "b": 6.967, "c": 21.169}, "sites": [["Cs", "2a", 0, 0, 0], ["Cs", "4j", 0.5, 0, 0.2942], ["K", "2c", 0.5, 0.5, 0], ["Te", "8l", 0, 0.3013, 0.3758]], "relaxed_in": "r²SCAN+rVV10", "starting_structure": "a calculated one from the Alexandria database"}, "ground_state": {"method": "r²SCAN+rVV10", "program": "dft", "energy_above_hull_meV_per_atom": 97, "magnetic_order": "none"}, "notes_on_the_results": {"notes": ["Every transition is moved up by 0.53 eV, which makes the least direct gap 1.41 eV, as in HSE06. The band gap in HSE06 is 1.18 eV, and without phonons nothing is absorbed between the two.", "The transition across r²SCAN+rVV10's least direct gap, at a point near k = (0, 0.5, 0), is forbidden or nearly so: its Kane energy 2|p|²/m is under 0.01 eV. The first transition at that point whose mean Kane energy is 1 eV or more lies 2.30 eV higher.", "Direct absorption that is under 1 per μm, but can still matter in a thick piece, begins at the least direct gap of 1.41 eV.", "Some polarisation reaches 1 per μm at 1.76 eV, and each has done so by 2.72 eV. But they don't all reach it at once until 3.21 eV. By axis, it is first reached at 2.72 eV along a, 2.07 eV along b and 1.76 eV along c.", "Up to 8 eV, the mean ε₂, smoothed by 0.1 eV, has peaks of 5.8 at 4.2 eV and 5.8 at 5.6 eV.", "Light of 589 nm lies above the direct gap, so the index there is the real part of a complex one, which we haven't tested and which can change fast with the wavelength. The mean index rises by 0.0928 from 656 to 486 nm, for an Abbe number of 12.3, which doesn't count, since the crystal absorbs at or near those wavelengths.", "Sunlight (AM1.5G) offers 41.1 mA/cm² above the band gap of 1.18 eV, of which a film 500 nm thick on a mirror, with no reflection at its front, absorbs 14.1 by direct transitions. With only the radiative loss of a perfect absorber with that gap, a film's efficiency would be 11.1%.", "Spin–orbit coupling, which is left out, narrows the least direct gap by 0.06 eV, and may move the onsets by as much."]}, "run_times": {"this_property": ["HSE06 single point with band energies (8 atoms, 48 k-points, bands at 2 k-points): 31 s on 16 vCPUs (Intel Xeon Platinum 8488C).", "r²SCAN+rVV10 single point with independent-particle optics (8 atoms, 80 k-points, 40-point k-mesh for the optics, 116 bands, k·p interpolation between the k-points): 1.8 min on 4 vCPUs (Intel Xeon).", "r²SCAN+rVV10 single point with independent-particle optics (8 atoms, 80 k-points, 1 k-point for the optics, 17 empty bands): 56 s on 4 vCPUs (Intel Xeon).", "Together these used 19 vCPU-minutes."]}}